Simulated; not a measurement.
{"film": "amorphous In–Ga–Zn oxide (In:Ga:Zn = 10:1:1)", "defect": "one added H", "method": "Plane-wave PAW DFT in VASP 6.6.1, with the potentials In_d, Ga_d_GW, Zn, O and H, at 450 eV, in a periodic amorphous cell of about 72 metal atoms, made self-consistent at the one k-point (¼, ¼, ¼). Each run begins with a rough one in PBEsol, which in a charged cell gives a BRMIX warning, as it starts from neutral atoms. Every run is a single point at a structure that r²SCAN relaxed in our DFT code, in a cell that a learned potential had quenched. A defect's structure is a minimum from a search about one site. It needn't be the lowest there, nor its charge the stable one. The cell has one defect for about 100 O, and a uniform background cancels any charge. Its O are matched to the perfect film's by the least movement, which also names any vacant site, and a distance from the defect is from the nearest of that site and its H. r²SCAN and LAK are meta-GGAs, and HSE06 is a screened hybrid. A shift is a core electron's binding energy, as XPS sees it, less its element's mean in the perfect cell. An initial-state shift has no hole, and is that of the depth of r²SCAN's 1s level, for the metals too. A shift with the hole comes from the cost in total energy of taking an electron from one atom's O 1s, In 3d, Ga 2p or Zn 2p shell and out of the cell, while the valence electrons relax, without spin, and the atoms and the other core electrons are held. That cost less the 1s level's depth is set against its mean over eight O, or two atoms of that metal, drawn at random from the perfect cell, and the difference is added to the initial-state shift. A defect's cell is aligned with the perfect one on the levels of the half of the atoms that lie furthest from the defect. The atoms described are any hydroxyl's O, the nearest metal to any H on metal and, where electrons are trapped, the nearby metal or pair of metals whose spheres gain most s electrons in r²SCAN. Beside an H, those must also match the metals that hold the electrons in our DFT code. If that leaves no O or no metal, the most changed one is added, which is that within 4 Å whose 1s level the defect moves most, up or down. In, Ga and Zn count as bonded to O within 2.65, 2.35 and 2.5 Å, and to H within 2.45, 2.2 and 2.25, and H to O within 1.3.", "film's_making": "The film is modelled by 7 cubic, periodic and stoichiometric cells of 177 atoms, with no surface and no hydrogen of their own. A learned potential cooled each from a melt, at 30 K/ps from 1,900 to 700 K, at no pressure. Most compositions were cooled more slowly, but those like this one then tend to crystallise. 1 more of this film's cells was dropped for beginning to crystallise. r²SCAN relaxed the cells to zero pressure, though a cube keeps a shear stress of about 1 GPa, and aged them: it put a vacancy (neutral, and +2) or a proton at each O, or a hydride beside each metal atom, relaxed, undid that and relaxed again, and kept any form that was over 0.04 eV lower with no O–O or metal–metal bond. A wider search can still find lower ones. A sputtered or ALD film isn't made so, and its structure may differ.", "known_errors": "An initial-state shift can have the wrong sign beside a defect: in our first 450 or so defects, r²SCAN's hole added 0.4 to 1.0 eV at a hydroxyl, and took 0.3 to 1.0 eV from a metal with trapped electrons, 0.2 ± 0.1 from a hydride's metal and 0.1 ± 0.2 from an O beside a vacancy. Beside a charged defect that was alone, with no free carriers, the shifts would be roughly 0.2 eV higher for each positive charge and lower for each negative one, which can be 100% of them, and that isn't added. The few drawn atoms leave the zero of the shifts with a hole unsure by about 0.04 eV, or 8% of a shift of 0.5 eV. In five defects' cells, a cutoff of 600 eV or four k-points moved r²SCAN's shifts by at most 0.01 eV, or 2% of their mean size. Between gases, such shifts were within about 5% of those of PySCF with all electrons, though each metal had only two or three gases. No larger cell was tried, and no second code has repeated a film.", "lab_check": "Against hydroxyls' measured O 1s shifts in eight crystalline hydroxides and oxyhydroxides, r²SCAN's were 14% (0.16 eV) off on average, mostly too small, which passes our bar of 25%. LAK's and HSE06's were 12% off. In amorphous InGaZnO₄, ZnGa₂O₄ and ZnAl₂O₄, seven separations of O 1s from a metal's line, less the same in that metal's own oxide, were 92% (0.23 eV) off in r²SCAN, which misses that bar, though the sources themselves scatter by 0.1 to 0.3 eV. The shifts of metal–metal bonds in GaSe and InSe had the right sign and were 33% too small, but are too few for a test. No shift at a vacancy or a hydride was checked.", "series": "XPS shifts: added H atoms in amorphous In–Ga–Zn oxide (In:Ga:Zn = 10:1:1)", "cell": {"name": "cell 3, site 87", "atoms_with_no_defect": "In60 Ga6 Zn6 O105", "side_Å": 13.24, "film's_density_g/cm³": 6.57}, "charge": "+1", "hydrogen_is": "a hydroxyl", "atoms_within_4_Å_of_the_defect_or_described_below,_by_their_numbers_in_this_cell,_xyz_in_Å": "H 177: 0.00 0.00 0.00; O 132: 0.04 -0.58 0.82; O 164: -0.17 1.05 -1.20; Zn 68: -1.27 1.79 0.34; In 54: 1.15 -2.28 0.19; In 9: 1.78 0.84 -1.81; O 84: 2.55 -0.79 -0.49; O 127: 0.17 2.41 1.41; In 17: 0.73 0.50 2.68; O 100: 0.36 -1.85 -2.17; O 161: -2.66 0.54 1.02; In 46: -2.02 -1.45 1.51; In 15: -1.67 -1.71 -2.12; O 156: -1.08 -0.51 3.23; O 87: -2.92 -1.80 -0.42; O 151: -0.67 -3.25 1.09; In 22: -1.40 1.97 -2.70; O 102: -2.63 2.40 -0.90; O 74: 2.99 2.04 -0.60; O 141: 2.67 1.10 2.30; O 104: -2.67 0.15 -2.70; In 26: 1.85 3.32 0.49; In 20: 3.87 0.55 0.63; In 24: -3.88 0.45 -0.82", "atoms": [{"line": "O 1s of atom 132", "is": "a hydroxyl's O", "neighbours_(and_how_many_O_each_metal_has)": "In at 2.13 Å (6 O), In at 2.25 Å (6 O), In at 2.34 Å (6 O); H at 1.008 Å", "from_the_defect_Å": 1.01, "in_the_perfect_film": "In at 2.07 Å (6 O), In at 2.12 Å (6 O), In at 2.21 Å (6 O), Zn at 2.30 Å (5 O)", "moved_from_there_Å": 0.16, "initial-state_shift_in_r²SCAN_eV": 0.94, "of_which_the_change_from_the_perfect_film_eV": 1.17, "shift_with_the_hole_eV": {"r²SCAN": 1.47, "LAK": 1.6, "HSE06": 1.49}}, {"line": "Zn 2p of atom 68", "is": "the most changed metal within 4 Å", "neighbours": "O at 1.91, 1.93, 1.98 and 2.03 Å; nearest metal In at 3.05 Å", "from_the_defect_Å": 2.22, "in_the_perfect_film": "O at 1.94, 1.95, 1.98, 2.07 and 2.30 Å; nearest metal In at 3.08 Å", "moved_from_there_Å": 0.48, "initial-state_shift_in_r²SCAN_eV": 0.11, "of_which_the_change_from_the_perfect_film_eV": 0.6, "shift_with_the_hole_eV": {"r²SCAN": 0.14, "LAK": 0.14, "HSE06": 0.12}}], "other_atoms_within_4_Å": {"columns": "the atom (and its neighbours), its distance from the defect in Å, its initial-state shift in r²SCAN, and the change in that from the perfect film, in eV", "rows": ["O 164 (In2Zn) 1.60 -0.19 0.34", "In 54 (6 O) 2.56 0.10 0.14", "In 9 (5 O) 2.67 -0.24 0.11", "O 84 (In4) 2.71 0.03 0.05", "O 127 (In3Zn) 2.80 0.47 0.31", "In 17 (6 O) 2.82 0.28 0.24", "O 100 (In4) 2.87 0.04 0.09", "O 161 (In3Zn) 2.90 -0.19 0.20", "In 46 (6 O) 2.91 0.09 0.35", "In 15 (5 O) 3.19 0.05 -0.01", "O 156 (In3Zn) 3.44 0.08 0.22", "O 87 (In4) 3.46 0.06 0.02", "O 151 (In3Ga) 3.49 0.80 0.12", "In 22 (6 O) 3.62 0.05 0.20", "O 102 (In2GaZn) 3.67 -0.24 0.24", "O 74 (In3) 3.67 -0.10 -0.02", "O 141 (In3Zn) 3.69 -0.14 0.11", "O 104 (In3Ga) 3.79 0.14 0.08", "In 26 (4 O) 3.83 0.15 0.10", "In 20 (6 O) 3.96 -0.76 0.03", "In 24 (7 O) 3.99 0.03 -0.02"]}, "initial-state_shifts_in_r²SCAN_of_the_cell's_104_O_other_than_a_hydroxyl's": {"mean_change_from_the_perfect_film_of_the_12_within_4_Å_eV": 0.15, "greatest_eV": {"here": 1.16, "at_the_same_sites_in_the_perfect_film": 1.23}, "number_over_+0.8_eV": {"here": 2, "at_the_same_sites_in_the_perfect_film": 1}}, "rough_addition_to_the_shifts_beside_the_defect_if_it_were_alone,_with_no_background_or_free_carriers,_as_a_point_charge_in_the_film's_calculated_static_permittivity_eV": 0.17, "mean_seconds_for_one_hole_on_16_vCPUs,_with_the_last_two_starting_from_r²SCAN's_orbitals": {"the start in PBEsol": 266, "r²SCAN": 414, "LAK": 638, "HSE06": 2774}, "run_times": ["r²SCAN ground state, with core levels and field gradients, in VASP, 2 runs (177 to 178 atoms): 691 to 698 s each on 16 vCPUs (AMD EPYC).", "single points with a core hole in r²SCAN, then LAK, then HSE06, in VASP, 2 runs (178 atoms): 4,045 to 4,141 s each on 16 vCPUs (AMD EPYC).", "LAK ground state, with core levels and field gradients, in VASP (178 atoms): 1,314 s on 16 vCPUs (AMD EPYC).", "HSE06 ground state, with core levels and field gradients, in VASP (178 atoms): 2,865 s on 16 vCPUs (Intel Xeon)."]}